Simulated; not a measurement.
{"formula": "Rh4GaSi3", "space_group": "R3", "property": "plasma frequency and Fermi velocity", "method": {"name": "r²SCAN", "program": "The DFT code and BoltzTraP2 26.3.1", "known_error": "In our tests on 28 metals, its plasma frequencies missed the measured ones by 13% in the median and were mostly too high, most of all in the magnets Fe and FeSn, at 1.7 and 2.6 times the measured."}, "notes": ["BoltzTraP2 interpolated the bands from 342 irreducible k-points. The sums over the Fermi surface are at 300 K, without spin–orbit coupling. The plasma frequency is Drude's, unscreened. All electrons are taken to have one mean free path λ, which isn't calculated. Correlations that make electrons heavier are left out."], "structure": {"cell": {"a": 6.651, "c": 8.276}, "sites": [["Rh", "3a", 0, 0, 0], ["Rh", "9b", 0.0158, 0.7556, 0.4687], ["Ga", "3a", 0, 0, 0.6952], ["Si", "9b", 0.1049, 0.3916, 0.9063]], "relaxed_in": "r²SCAN", "starting_structure": "a calculated one, made by putting other elements into a structure from the Materials Project or the Crystallography Open Database and relaxing it with the learned potential PET-OMat"}, "values": {"plasma_frequency_eV": 3.03, "rms_fermi_velocity_1e5_m_per_s": 2.82, "resistivity_times_mean_free_path_1e-16_ohm_m2": 15.9, "lowest_plasma_frequency_eV": 3.01, "highest_plasma_frequency_eV": 3.09, "resistivity_times_mean_free_path_along_best_axis_1e-16_ohm_m2": 15.3, "resistivity_times_mean_free_path_along_worst_axis_1e-16_ohm_m2": 16.2}, "ground_state": {"method": "r²SCAN", "program": "dft", "energy_above_hull_meV_per_atom": 43, "magnetic_order": "none"}, "notes_on_the_results": {"notes": ["The plasma frequency is 3.01 eV in the ab plane and 3.09 along c, with a root mean square of 3.03. On their own k-mesh, these sums have 0.59 states per eV and atom at the Fermi level.", "The resistivity times λ is 16.2 × 10⁻¹⁶ Ω m² in the ab plane and 15.3 along c, with a harmonic mean of 15.9."]}, "run_times": {"this_property": ["r²SCAN single point with band energies (8 atoms, 432 k-points, bands at 120 k-points): 21 s on 4 vCPUs (AMD EPYC).", "r²SCAN single point with band energies, 2 runs (8 atoms, 432 k-points): 11 s (bands at 342 k-points) and 14 s (bands at 320 k-points) on 16 vCPUs (AMD EPYC).", "BoltzTraP2, band interpolation and Boltzmann transport, 2 runs (8 atoms, 4 bands): 3 s (120 irreducible k-points) and 3 s (342 irreducible k-points) on 4 vCPUs (Intel Xeon).", "Together these used 8.5 vCPU-minutes."]}}